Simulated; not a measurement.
{"formula": "Ti2Sn3", "space_group": "Cmce", "property": "optical response and colour of a metal", "method": {"name": "r²SCAN", "program": "dft", "known_error": "In our tests on 21 metals, its reflectance near 633 nm missed the measured one by 4 percentage points in the median, but by 19 to 28 in copper, TiN and AuAl₂, and in an earlier test by 38 in VN."}, "notes": ["The spectrum is that of independent particles, without local fields or spin–orbit coupling. The free electrons' damping isn't calculated, but taken as 0.1 eV. The transitions between bands are smeared by 0.1 eV, and their lifetimes, which would smooth peaks and dips, are left out.", "A reflectance is a flat surface's at normal incidence, and the colour is that of its mirror reflection in daylight. They and ε are means over polarisations. The film is free-standing and has that mean ε, and the sunlight is AM1.5G. The sphere is far smaller than the wavelength, and a value for a range is a mean over photon energy.", "The lowest plasmon is taken as the first energy at which ε₁ rises through zero with an ε₂ under 2, or under 5 if that zero is sharp. The strongest peak of energy loss can lie far higher. Over 8 eV ε₁ often grazes zero, so the plasmon can be many eV wide, and another zero could have counted. Its energy hasn't been tested against measurement."], "structure": {"cell": {"a": 5.967, "b": 19.99, "c": 7.022}, "sites": [["Ti", "8e", 0.25, 0.1631, 0.25], ["Ti", "8f", 0, 0.0807, 0.5472], ["Sn", "8e", 0.25, 0.0202, 0.25], ["Sn", "8f", 0, 0.1213, 0.9263], ["Sn", "8f", 0, 0.2244, 0.5713]], "relaxed_in": "r²SCAN", "starting_structure": "a measured one from the Crystallography Open Database"}, "values": {"unscreened_plasma_energy_of_free_electrons_eV": 2.22, "least_unscreened_plasma_energy_over_polarisations_eV": 1.7, "polarisation_of_plasmon_and_onset": "along c", "lowest_plasmon_eV": 15.93, "interband_onset_eV": null, "reflectance_percent": {"450 nm": 50, "550 nm": 52, "633 nm": 54, "650 nm": 55}, "permittivity_at_633_nm": {"ε1": 3.0, "ε2": 23}, "interband_ε2": {"0.5 eV": 54, "0.75 eV": 49, "1 eV": 43, "1.25 eV": 37, "1.5 eV": 32, "2 eV": 23, "3 eV": 17, "5 eV": 13}, "colour_CIELAB": {"L*": 78, "a*": 0, "b*": 3, "C*": 3}, "sunlight_absorbed_by_an_opaque_piece_percent": 43, "daylight_through_a_10_nm_film_percent": 21, "width_of_hyperbolic_range_eV": 0.0, "absorption_of_a_small_sphere_in_water_um2_per_um3": {"400 to 700 nm": 12, "700 to 1350 nm": 4.1}, "mean_interband_ε2_from_800_to_2500_nm": 42}, "ground_state": {"method": "r²SCAN", "program": "dft", "energy_above_hull_meV_per_atom": 0, "magnetic_order": "none"}, "notes_on_the_results": {"notes": ["The free electrons' plasma energy is 2.22 eV (2.2 along a, 1.7 along b and 2.7 along c). The plasmon is given for light polarised along c, where the crystal conducts best. That polarisation's ε₁ first rises through zero at 0.45 eV, but with an ε₂ of 51 that is too damped to count as a plasmon. The lowest zero that is sharp, or has little loss, is the plasmon at 15.93 eV.", "For light polarised along c, the ε₂ of the transitions between bands is already over 1 at 0.3 eV, the lowest energy that is looked at, so no onset is given. A clear window, in which it stays under 1 just above the plasmon, is looked for only where the plasmon lies under 5 eV.", "At 633 nm, depending on the polarisation, it reflects 53% along a, 56% along b and 53% along c, a contrast of 3 points.", "The absorption of a small sphere of it in water has no strong, clear peak between 0.5 and 5 eV, but rises to 38 μm² per μm³ by 5 eV. The sphere's plasmon needs ε₁ near −3.5 and a small ε₂.", "From 3.68 eV to 4.02 eV, ε₁ is negative for one polarisation and positive for another, and that is the widest of several such stretches. But to count as hyperbolic it has to be larger in size than ε₂ in both, and no such range is 0.05 eV wide. Within that stretch it comes nearest at 3.90 eV, where ε is −1.2 + 17i along a, 0.10 + 19i along b and 1.3 + 19i along c."]}, "run_times": {"this_property": ["r²SCAN single point with independent-particle optics (20 atoms, 162 k-points, 159 empty bands): 45 min on 16 vCPUs (AMD EPYC)."]}}